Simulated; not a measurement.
{"material": "bilayer MoCdTeO₆", "family": "bilayers of layered halides, oxides and other crystals", "design": {"layer": "MoCdTeO6"}, "joint": "bilayer MoCdTeO₆", "method": "Two layers in vacuum, at 0 K, with their atoms and lattice relaxed in r²SCAN+rVV10 (PAW, 500 eV, and 700 eV for the lattice). They are also pressed up to 1.2 Å closer and relaxed again, and the lower minimum is kept. Stiffnesses are those between the layers' centres of mass, with each plane of atoms free to move as a whole, and that for shear is the mean of two directions. The parted layers keep the joint's lattice. Where a crystal has two unlike gaps that alternate, only one is calculated. Band gaps are found on a k-mesh, where any spin–orbit shift is r²SCAN's, and any shift to HSE06 is interpolated from a mesh that may be coarser. Energies and forces have no spin–orbit coupling or dipole correction. No other stacking, magnetic order or charge-density wave is sought.", "check_against_measurements": {"summary": "The gap was compared with those of 43 bulk crystals (Crystallography Open Database), 36 of them with halogens outermost. On the 40 that gave a value it was 0.02 Å too wide on average, and 0.11 Å off in a change between two of them, against 1.0 Å for predicting none. Only three had gaps under 2 Å, which came out about 0.16 Å too narrow, and without them the error is 0.09 Å against 0.46. All but one had at most 8 atoms in a layer's cell, as only half of the list does. The comparison leaves out hydroxides, which are unchecked, and five layers with pnictogens outermost that had been compared earlier, one of which was 1.1 Å wider than its bulk crystal. The stiffnesses were compared with 13 crystals' each, nearly all from a bulk crystal's elastic constants or vibrations, which needn't be a bilayer's. A change in the shear stiffness was off by a factor of 2.3, against 2.7 for predicting none, and one in the normal stiffness by a factor of 2.6, which is no better than predicting none. Without that same pnictogen the factors are 1.5 and 1.9. The work of separation is unchecked.", "properties": {"gap between the layers": {"bar": "met", "least_change_taken_as_resolved": "0.35 Å"}}, "failed": {"normal stiffness": "an error in a change of 0.96 in the logarithm, against a bar of 0.25 and 0.88 for predicting no change"}}, "start": "The layers began as they lie in a measured crystal, of space group 113 (the Crystallography Open Database's entry 7233205; Zhao et al., Journal of Materials Chemistry C, 2013). Their gap began at 1.27 Å. Once relaxed, they were pressed 0.8 Å closer and relaxed again, which led to the same energy, within 0.002 J/m².", "spins": "The calculation has no spin polarisation, since parallel spins didn't lower the energy of one layer, as it began, by over 5 meV a cell.", "k_mesh": [10, 10], "values": {"normal_stiffness_GPa_per_nm": 116.6, "breathing_mode_per_cm": 35.0, "breathing_mode_share_of_rigid_motion": 0.96, "shear_stiffness_GPa_per_nm": 39.8, "shear_modes_per_cm": [19.8, 19.8], "gap_between_outermost_nuclei_angstrom": 1.224, "nearest_atoms": "O–O", "nearest_distance_angstrom": 2.99, "work_of_separation_J_per_m2": 0.549, "rigid_pull_angstrom_and_J_per_m2": [[-0.3595, 0.166], [-0.1795, 0.0324], [0.0005, 0.0], [0.1805, 0.0206], [0.3605, 0.0665], [0.5405, 0.1221], [0.7205, 0.1791], [0.9005, 0.2329], [1.0805, 0.2813]], "one_layer_as_it_lies_in_the_joint": {"method": "HSE06 plus r²SCAN's spin–orbit shift", "band_gap_eV": 4.43}, "bilayer": {"method": "HSE06 plus r²SCAN's spin–orbit shift", "band_gap_eV": 4.3}}, "structure_before_relaxing": {"lattice_angstrom": [[5.286, 0.0, 0.0], [0.0, 5.286, 0.0], [0.0, 0.0, 32.4]], "symbols": ["Cd", "O", "O", "O", "O", "Te", "Cd", "Te", "O", "O", "O", "O", "Mo", "Mo", "O", "O", "O", "O", "Cd", "O", "O", "O", "O", "Te", "Cd", "Te", "O", "O", "O", "O", "Mo", "Mo", "O", "O", "O", "O"], "positions_angstrom": [[0.0, 0.0, 11.667], [1.01, 1.633, 10.551], [1.633, 4.276, 12.783], [4.276, 3.653, 10.551], [3.653, 1.01, 12.783], [0.0, 2.643, 9.332], [2.643, 2.643, 11.667], [2.643, 0.0, 14.002], [1.491, 4.134, 9.738], [3.795, 1.152, 9.738], [1.152, 1.491, 13.596], [4.134, 3.795, 13.596], [2.643, 0.0, 8.82], [0.0, 2.643, 14.514], [3.596, 4.333, 7.77], [1.69, 0.953, 7.77], [0.953, 3.596, 15.564], [4.333, 1.69, 15.564], [0.0, 0.0, 20.733], [1.01, 1.633, 19.617], [1.633, 4.276, 21.849], [4.276, 3.653, 19.617], [3.653, 1.01, 21.849], [0.0, 2.643, 18.398], [2.643, 2.643, 20.733], [2.643, 0.0, 23.068], [1.491, 4.134, 18.804], [3.795, 1.152, 18.804], [1.152, 1.491, 22.662], [4.134, 3.795, 22.662], [2.643, 0.0, 17.886], [0.0, 2.643, 23.58], [3.596, 4.333, 16.836], [1.69, 0.953, 16.836], [0.953, 3.596, 24.63], [4.333, 1.69, 24.63]], "layer": [0, 0, 0, 0, 0, 0, 0, 0, 0, 0, 0, 0, 0, 0, 0, 0, 0, 0, 1, 1, 1, 1, 1, 1, 1, 1, 1, 1, 1, 1, 1, 1, 1, 1, 1, 1]}, "structure": {"lattice_angstrom": [[5.2584, 0.0, 0.0], [0.0, 5.2584, 0.0], [0.0, 0.0, 32.4]], "symbols": ["Cd", "O", "O", "O", "O", "Te", "Cd", "Te", "O", "O", "O", "O", "Mo", "Mo", "O", "O", "O", "O", "Cd", "O", "O", "O", "O", "Te", "Cd", "Te", "O", "O", "O", "O", "Mo", "Mo", "O", "O", "O", "O"], "positions_angstrom": [[0.0, 0.0, 11.699], [1.019, 1.61, 10.572], [1.609, 4.239, 12.831], [4.239, 3.649, 10.572], [3.649, 1.02, 12.831], [0.0, 2.629, 9.351], [2.629, 2.629, 11.699], [2.629, 0.0, 14.054], [1.473, 4.102, 9.766], [3.786, 1.157, 9.766], [1.145, 1.484, 13.619], [4.113, 3.774, 13.619], [2.629, 0.0, 8.855], [0.0, 2.629, 14.54], [3.59, 4.298, 7.824], [1.669, 0.96, 7.824], [0.958, 3.588, 15.588], [4.3, 1.671, 15.588], [0.0, 0.0, 20.7], [1.02, 1.609, 19.569], [1.61, 4.239, 21.827], [4.239, 3.649, 19.569], [3.649, 1.019, 21.827], [0.0, 2.629, 18.346], [2.629, 2.629, 20.7], [2.629, 0.0, 23.048], [1.484, 4.113, 18.78], [3.774, 1.145, 18.78], [1.157, 1.473, 22.634], [4.102, 3.786, 22.634], [2.629, 0.0, 17.86], [0.0, 2.629, 23.545], [3.588, 4.3, 16.812], [1.671, 0.958, 16.812], [0.96, 3.59, 24.576], [4.298, 1.669, 24.576]], "layer": [0, 0, 0, 0, 0, 0, 0, 0, 0, 0, 0, 0, 0, 0, 0, 0, 0, 0, 1, 1, 1, 1, 1, 1, 1, 1, 1, 1, 1, 1, 1, 1, 1, 1, 1, 1]}, "run_times": ["r²SCAN+rVV10 single points, 2 runs (18 atoms): 15 to 46 s each on 16 vCPUs (AMD EPYC).", "r²SCAN+rVV10 relaxation of the lattice in the DFT code, 2 runs (36 atoms): 392 to 449 s each on 16 vCPUs (AMD EPYC).", "r²SCAN+rVV10 relaxation, 3 runs (18 to 36 atoms): 29 to 197 s each on 16 vCPUs (AMD EPYC).", "r²SCAN+rVV10 single points, 28 runs (36 atoms): 134 to 945 s each on 16 vCPUs (AMD EPYC, Intel Xeon).", "r²SCAN+rVV10 band edges, 4 runs (18 to 36 atoms): 16 to 51 s each on 16 vCPUs (AMD EPYC).", "r²SCAN spin–orbit band edges, 2 runs (18 to 36 atoms): 121 to 234 s each on 60 vCPUs (AMD EPYC).", "HSE06 band edges, 2 runs (18 to 36 atoms): 392 to 1,977 s each on 16 vCPUs (AMD EPYC)."]}